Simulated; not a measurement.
{"formula": "ZnZrTe2", "space_group": "Amm2", "property": "orbital make-up of the electronic states", "method": {"name": "r²SCAN, with Löwdin's projections of the states", "program": "our DFT code", "known_error": "In our tests on 61 crystals, our DFT code and VASP agreed within 0.05 eV on a centre and 1 point on a share nine times in ten, but another choice of orbitals often changes a share by 10 to 60% of itself, and typically moves a centre by 0.1 eV, or by 0.3 for an early metal's d and 0.7 for a metal's p."}, "notes": ["Our DFT code projects the states on free atoms' orbitals, made orthogonal by Löwdin's method, and our own script averages over energy, so counts and shares are approximate.", "A shell's centre is the mean energy of the middle 80% of its filled states, over all its element's atoms, and its marks are the means around their 10% and 90% points. Its count includes its share of the bonds, so a formally empty shell has one too.", "In our tests against measurement (in arXiv:1505.05245 and arXiv:2007.11150), r²SCAN put the d states of Zn and Cd 1.6 to 3.2 eV too high.", "Energies are from the Fermi level, and states are counted down to −17 eV. A shell may have gaps between its marks, so its centre is a mean and needn't be a level. Weight in a distant band can pull a mark far out, and the centre too.", "Densities of states are of both spins, and are converged to about 5%, except beside narrow peaks and in dips. Those at the Fermi level are averaged over about 0.1 eV, so beside a steep edge they take in its tail.", "The rest of the states lies in shells that aren't named, such as most elements' outer s, or in no orbital, as between the atoms. Most metals' empty p shells aren't projected on, so their neighbours' counts and shares take in part of that weight.", "These states are calculated without spin–orbit coupling, which would split Te 5p."], "structure": {"cell": {"a": 4.052, "b": 3.974, "c": 11.906}, "sites": [["Zn", "2a", 0, 0, 0], ["Zr", "2b", 0.5, 0, 0.1709], ["Te", "2a", 0, 0, 0.7656], ["Te", "2b", 0.5, 0, 0.4875]], "relaxed_in": "r²SCAN", "starting_structure": "a calculated one from the Alexandria database"}, "values": {"filled_shells": {"Zn 3d": {"electrons_per_atom": 10.0, "centre_eV": -7.72, "lower_mark_eV": -7.9, "upper_mark_eV": -7.5}, "Zr 4d": {"electrons_per_atom": 3.2, "centre_eV": -2.82, "lower_mark_eV": -7.4, "upper_mark_eV": -0.5}, "Te 5s": {"electrons_per_atom": 1.8, "centre_eV": -12.13, "lower_mark_eV": -12.9, "upper_mark_eV": -9.0}, "Te 5p": {"electrons_per_atom": 4.6, "centre_eV": -3.68, "lower_mark_eV": -6.2, "upper_mark_eV": -1.7}}, "states_at_the_fermi_level_per_eV_per_atom": 0.13, "mean_states_per_eV_per_atom_in_ranges_from_the_fermi_level": {"−1.5 to 0 eV": 0.27, "−0.3 to 0 eV": 0.26, "0 to 0.3 eV": 0.16, "0 to 1.5 eV": 0.53}, "shares_at_the_fermi_level_percent": {"Zr 4d": 60, "Te 5p": 23, "Te 5s": 2, "Zn 3d": 1, "the rest": 14}, "states_at_the_fermi_level_per_eV_per_atom_of_its_element": {"Zn 3d": 0.005, "Zr 4d": 0.32, "Te 5s": 0.005, "Te 5p": 0.06}}, "ground_state": {"method": "r²SCAN", "program": "our DFT code", "energy_above_hull_meV_per_atom": 102, "magnetic_order": "none"}, "notes_on_the_results": {"notes": ["Within 1.5 eV of the Fermi level the density of states, per eV and atom and averaged over about 0.1 eV, is highest (0.95) at the upper end of that range. Within 1.5 eV of the Fermi level it is lowest (0.12) at +0.05 eV."]}, "run_times": {"this_property": ["Our DFT code, r²SCAN single point with density of states (4 atoms, 900 k-points, 4,624-point k-mesh for the density of states): 30 s on 16 vCPUs (Intel Xeon)."]}}